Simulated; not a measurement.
{"formula": "HfTa5W6", "space_group": "Immm", "property": "orbital make-up of the electronic states", "method": {"name": "r²SCAN, with Löwdin's projections of the states", "program": "our DFT code", "known_error": "In our tests on 61 crystals, our DFT code and VASP agreed within 0.05 eV on a centre and 1 point on a share nine times in ten, but another choice of orbitals often changes a share by 10 to 60% of itself, and typically moves a centre by 0.1 eV, or by 0.3 for an early metal's d and 0.7 for a metal's p."}, "notes": ["Our DFT code projects the states on free atoms' orbitals, made orthogonal by Löwdin's method, and our own script averages over energy, so counts and shares are approximate.", "A shell's centre is the mean energy of the middle 80% of its filled states, over all its element's atoms, and its marks are the means around their 10% and 90% points. Its count includes its share of the bonds, so a formally empty shell has one too.", "Energies are from the Fermi level, and states are counted down to −17 eV. A shell may have gaps between its marks, so its centre is a mean and needn't be a level. Weight in a distant band can pull a mark far out, and the centre too.", "Densities of states are of both spins, and are converged to about 5%, except beside narrow peaks and in dips. Those at the Fermi level are averaged over about 0.1 eV, so beside a steep edge they take in its tail.", "The rest of the states lies in shells that aren't named, such as most elements' outer s, or in no orbital, as between the atoms. Most metals' empty p shells aren't projected on, so their neighbours' counts and shares take in part of that weight.", "These states are calculated without spin–orbit coupling, which would split Hf 5d, Ta 5d and W 5d."], "structure": {"cell": {"a": 4.574, "b": 6.49, "c": 13.757}, "sites": [["Hf", "2a", 0, 0, 0], ["Ta", "2d", 0.5, 0, 0.5], ["Ta", "4i", 0, 0, 0.3328], ["Ta", "4j", 0.5, 0, 0.1659], ["W", "4h", 0, 0.2441, 0.5], ["W", "8l", 0, 0.2526, 0.1687]], "relaxed_in": "r²SCAN", "starting_structure": "a calculated one from the Alexandria database"}, "values": {"filled_shells": {"Hf 5d": {"electrons_per_atom": 3.2, "centre_eV": -1.97, "lower_mark_eV": -4.3, "upper_mark_eV": -0.4}, "Ta 5d": {"electrons_per_atom": 4.0, "centre_eV": -2.09, "lower_mark_eV": -4.3, "upper_mark_eV": -0.5}, "W 5d": {"electrons_per_atom": 5.0, "centre_eV": -1.95, "lower_mark_eV": -4.1, "upper_mark_eV": -0.4}}, "states_at_the_fermi_level_per_eV_per_atom": 0.86, "mean_states_per_eV_per_atom_in_ranges_from_the_fermi_level": {"−1.5 to 0 eV": 1.29, "−0.3 to 0 eV": 1.0, "0 to 0.3 eV": 0.71, "0 to 1.5 eV": 0.43}, "shares_at_the_fermi_level_percent": {"W 5d": 53, "Ta 5d": 25, "Hf 5d": 7, "the rest": 14}, "states_at_the_fermi_level_per_eV_per_atom_of_its_element": {"Hf 5d": 0.75, "Ta 5d": 0.52, "W 5d": 0.91}}, "ground_state": {"method": "r²SCAN", "program": "our DFT code", "energy_above_hull_meV_per_atom": 78, "magnetic_order": "none"}, "notes_on_the_results": {"notes": ["Within 1.5 eV of the Fermi level the density of states, per eV and atom and averaged over about 0.1 eV, is highest (1.66) at −0.70 eV. It stays above half of that from −2.28 to +0.03 eV, which reaches beyond those 1.5 eV. Within 1.5 eV of the Fermi level it is lowest (0.19) at the upper end of that range."]}, "run_times": {"this_property": ["Our DFT code, r²SCAN single point with density of states (12 atoms, 8×8×8 k-mesh, 15×15×15 k-mesh for the density of states): 81 s on 16 vCPUs (Intel Xeon)."]}}